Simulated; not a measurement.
{"formula": "Pt3SnSb5", "space_group": "P2/m", "property": "Mössbauer parameters", "of": {"nucleus": "121Sb"}, "method": {"name": "r²SCAN", "program": "dft", "known_error": "In our tests its isomer shifts missed 16 measured ones by 0.5 mm/s on average, and its quadrupole couplings missed 83 measured ones of various elements, three of them Sb's, by 10% in the median."}, "notes": ["The parameters are for atoms at rest. Velocities are for the γ ray of 37.13 keV. The coupling is eQVzz, for the ground level's tabulated quadrupole moment Q of −543 mb (Stone, IAEA, INDC(NDS)-0833, 2021). A site's number counts its element's sites in the structure's order.", "The isomer shift is against InSb, from the density at the nucleus by a straight line that is fitted to the measured shifts of 16 sites. In our tests that line put InSb itself at +0.47 mm/s, and not at zero. How well it ranks similar crystals hasn't been tested.", "Spin–orbit coupling is left out, which can move the gradients at and beside Pt, Sn and Sb. In our tests it moved some heavy elements' by next to nothing, and Bi's in Bi₂Se₃ by over half."], "caution": "Some of these results are doubtful; see the notes after them.", "structure": {"cell": {"a": 6.569, "b": 4.035, "c": 16.104, "beta": 90.53}, "sites": [["Pt", "1a", 0, 0, 0], ["Pt", "1h", 0.5, 0.5, 0.5], ["Pt", "2m", 0.0033, 0, 0.6653], ["Pt", "2n", 0.5009, 0.5, 0.1648], ["Sn", "2m", 0.3617, 0, 0.2624], ["Sb", "2m", 0.3664, 0, 0.9304], ["Sb", "2m", 0.3716, 0, 0.5967], ["Sb", "2n", 0.1305, 0.5, 0.098], ["Sb", "2n", 0.1318, 0.5, 0.4294], ["Sb", "2n", 0.1352, 0.5, 0.7617]], "relaxed_in": "r²SCAN", "starting_structure": "a guess, made by putting other elements into another crystal's structure, and relaxing or resizing it with learned potentials"}, "values": {"sites": {"Sb1": {"isomer_shift_mm_per_s": -0.38, "quadrupole_coupling_mm_per_s": -2.81, "Vzz_1e21_V_per_m2": 6.42, "asymmetry": 0.73, "Vzz_axis": "towards a neighbouring Sb"}, "Sb2": {"isomer_shift_mm_per_s": -0.2, "quadrupole_coupling_mm_per_s": 3.03, "Vzz_1e21_V_per_m2": -6.92, "asymmetry": 0.01, "Vzz_axis": "at 41° to its shortest bond (to Pt)"}, "Sb3": {"isomer_shift_mm_per_s": -0.26, "quadrupole_coupling_mm_per_s": -3.22, "Vzz_1e21_V_per_m2": 7.34, "asymmetry": 0.68, "Vzz_axis": "towards a neighbouring Sb"}, "Sb4": {"isomer_shift_mm_per_s": -0.27, "quadrupole_coupling_mm_per_s": -3.72, "Vzz_1e21_V_per_m2": 8.49, "asymmetry": 0.1, "Vzz_axis": "towards a neighbouring Sb"}, "Sb5": {"isomer_shift_mm_per_s": -0.2, "quadrupole_coupling_mm_per_s": -4.58, "Vzz_1e21_V_per_m2": 10.4, "asymmetry": 0.0, "Vzz_axis": "towards a neighbouring Sb"}}, "mean_isomer_shift_mm_per_s": -0.26}, "ground_state": {"method": "r²SCAN", "program": "dft", "energy_above_hull_meV_per_atom": 0, "magnetic_order": "none"}, "notes_on_the_results": {"notes": ["At Sb1, a coarser mesh of k-points changes the quadrupole coupling by 0.15 mm/s.", "At Sb2, a coarser mesh of k-points changes the quadrupole coupling by 0.19 mm/s.", "At Sb5, a coarser mesh of k-points changes the quadrupole coupling by 0.25 mm/s.", "By Löwdin's projections, Sb3's valence shell holds 1.70 s and 3.28 p electrons, of which the p orbital along the axis of Vzz holds 1.02 electrons, and the two across it 1.13 each on average; Sb4's valence shell holds 1.70 s and 3.26 p electrons, of which the p orbital along the axis of Vzz holds 1.00 electrons, and the two across it 1.13 each on average; Sb5's valence shell holds 1.70 s and 3.28 p electrons, of which the p orbital along the axis of Vzz holds 1.00 electrons, and the two across it 1.14 each on average. These counts move charge from anions to cations, so they compare only between sites with like neighbours, and to about 0.03 electron. In our tests an imbalance of under 0.2 electron followed the gradient poorly. In a few test crystals an s electron was worth about −19 mm/s of shift, and a p electron +1."]}, "run_times": {"this_property": ["r²SCAN single point with electric field gradients, 2 runs (18 atoms): 38 s (216 k-points) and 61 s (432 k-points) on 16 vCPUs (Intel Xeon).", "r²SCAN single point (18 atoms, 216 k-points): 60 s on 16 vCPUs (Intel Xeon).", "Together these used 42 vCPU-minutes."]}}